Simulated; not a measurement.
{"material": "amorphous Si₀.₉Al₀.₁O₁.₉₅ on InAlAs₂", "family": "amorphous insulators on silicon, germanium and other cubic channels", "design": {"channel": "InAlAs2", "host": "Si", "guest": "Al", "share": 0.1, "nitrogen": 0}, "what": "one periodic stack of amorphous Si₀.₉Al₀.₁O₁.₉₅ and InAlAs₂(001), with two interfaces", "formula": "Al30In24As40O119Si49", "method": "A stack is periodic, with two abrupt interfaces on InAlAs₂(001), and has no native oxide, interlayer, hydrogen or fixed charge. Both of the channel's faces end in Al and In. The insulator has just enough extra anions to take the electrons of the faces' cut bonds. The channel is an unstrained, ordered cell of eight atoms, and not a random alloy. The insulator was melted and quenched between the faces by the learned potential PET-MAD, with every mass set to 25 u, under restraints that keep the channel whole, its back bonds free of anions, the anions apart and the film unpolarised. Then r²SCAN relaxed it for up to about eight steps at one k-point, with the channel's inner planes held, and lined up the two sides by the potentials at their atoms. The insulator's edges are medians over 6 cells of the glass alone, which PET-MAD quenched and r²SCAN relaxed. They are from PBE0 with 1/ε∞ of exact exchange, in one snapshot of PET-MAD's zero-point and 300 K vibrations. The channel's edges are HSE06's at r²SCAN's lattice, with the valence edge raised as spin–orbit coupling raises r²SCAN's. The code is our DFT code, but for the channel's lattice and spin–orbit shift and the glass's ε∞, which are VASP's.", "check_against_measurements": {"summary": "This method failed its check, against internal photoemission from one group on 12 channels and photoemission from seven groups on silicon. Between channels, a change in the insulator's conduction edge over the channel's valence edge was 0.68 eV off (root mean square), where 0.5 was allowed and predicting no change gives 0.70. A change of insulator was 0.69 eV off for electrons, against 0.64, and 0.87 for holes, against 0.92. Without silica, both were about twice as far off as predicting no change. Against internal photoemission, the conduction edges of insulators other than silica lay 0.5 eV too low on silicon, on average, and 0.5 eV too high on germanium. Barriers for holes were 0.7 eV too high on average, and Al₂O₃'s and HfO₂'s on silicon 0.9 to 2.3 eV too high. Nine of the alloy channels weren't compared, SiGe among them. The channel's gap, which the barrier for electrons subtracts, is unchecked, as are the density, the permittivity and the bonds.", "properties": {}}, "caveats": ["The potential feels no long-range field, and it sets where the ions near the interface end up, and so the interface's dipole. Melting eight pairs again in r²SCAN moved their mean barriers by up to 0.7 eV, and the standard errors leave that out.", "A stack has a gap if r²SCAN gives it over 0.3 eV at its one k-point. The others are averaged in, and the mean is unsound if they are the majority.", "By our own rule, a cell is partly crystallised if its cations' strongest Bragg peak is over half a perfect crystal's. Glassy ones have 0.15 to 0.4 of it, and some lie between.", "The hybrid's gaps of these glasses can miss those of real films by about 2 eV either way. Silica's is 9.9 eV against a measured 8.9 (Afanas'ev and Stesmans, 2000)."], "this_stack": {"electron_barrier_ev": 4.109, "hole_barrier_ev": 3.844, "r2scan_gap_at_one_k_point_ev": 1.372}, "mean_of_all_stacks": {"electron_barrier_ev": 3.741, "hole_barrier_ev": 4.214, "percent_with_a_gap": 100.0}, "partly_crystallised": false, "strongest_bragg_peak_of_the_cations": 0.172, "mean_atom_of_the_channel_faces": {"bonds_to_insulator_anions": 2.062, "bonds_to_insulator_cations": 0.125, "bonds_along_the_face": 0.0, "share_with_under_four_bonds": 0.188}, "largest_force_left_ev_angstrom": 0.039, "quench_ps": 13.8, "structure_from_learned_potential": {"lattice_angstrom": [[11.771, 0.0, 0.0], [0.0, 11.771, 0.0], [0.0, 0.0, 34.944]], "sites_fractional": [["Al", 0.0065, 0.9388, 0.4253], ["In", 0.2468, 0.2365, 0.4132], ["Al", 0.0196, 0.5239, 0.409], ["In", 0.233, 0.7111, 0.4078], ["Al", 0.4634, 0.9706, 0.4269], ["In", 0.7753, 0.2451, 0.4257], ["Al", 0.5575, 0.5703, 0.4368], ["In", 0.755, 0.755, 0.4053], ["As", 0.1169, 0.3695, 0.3752], ["As", 0.4107, 0.1302, 0.3809], ["As", 0.1246, 0.8714, 0.3732], ["As", 0.4099, 0.6135, 0.3806], ["As", 0.623, 0.372, 0.3861], ["As", 0.9067, 0.1086, 0.3856], ["As", 0.6007, 0.8839, 0.3766], ["As", 0.8947, 0.6338, 0.3666], ["Al", 0.9964, 0.2406, 0.3369], ["In", 0.2617, 0.0107, 0.3368], ["Al", 0.0082, 0.7592, 0.3311], ["In", 0.2598, 0.5019, 0.3368], ["Al", 0.5168, 0.2604, 0.3378], ["In", 0.7544, 0.0071, 0.3385], ["Al", 0.4996, 0.7487, 0.3356], ["In", 0.746, 0.4913, 0.3377], ["As", 0.1142, 0.125, 0.2947], ["As", 0.3858, 0.375, 0.2947], ["As", 0.1142, 0.625, 0.2947], ["As", 0.3858, 0.875, 0.2947], ["As", 0.6142, 0.125, 0.2947], ["As", 0.8858, 0.375, 0.2947], ["As", 0.6142, 0.625, 0.2947], ["As", 0.8858, 0.875, 0.2947], ["Al", 0.0, 0.0, 0.2526], ["In", 0.25, 0.25, 0.2526], ["Al", 0.0, 0.5, 0.2526], ["In", 0.25, 0.75, 0.2526], ["Al", 0.5, 0.0, 0.2526], ["In", 0.75, 0.25, 0.2526], ["Al", 0.5, 0.5, 0.2526], ["In", 0.75, 0.75, 0.2526], ["As", 0.1142, 0.375, 0.2105], ["As", 0.3858, 0.125, 0.2105], ["As", 0.1142, 0.875, 0.2105], ["As", 0.3858, 0.625, 0.2105], ["As", 0.6142, 0.375, 0.2105], ["As", 0.8858, 0.125, 0.2105], ["As", 0.6142, 0.875, 0.2105], ["As", 0.8858, 0.625, 0.2105], ["Al", 0.0, 0.25, 0.1684], ["In", 0.25, 0.0, 0.1684], ["Al", 0.0, 0.75, 0.1684], ["In", 0.25, 0.5, 0.1684], ["Al", 0.5, 0.25, 0.1684], ["In", 0.75, 0.0, 0.1684], ["Al", 0.5, 0.75, 0.1684], ["In", 0.75, 0.5, 0.1684], ["As", 0.1142, 0.125, 0.1263], ["As", 0.3858, 0.375, 0.1263], ["As", 0.1142, 0.625, 0.1263], ["As", 0.3858, 0.875, 0.1263], ["As", 0.6142, 0.125, 0.1263], ["As", 0.8858, 0.375, 0.1263], ["As", 0.6142, 0.625, 0.1263], ["As", 0.8858, 0.875, 0.1263], ["Al", 0.9963, 0.0003, 0.0858], ["In", 0.2506, 0.2495, 0.084], ["Al", 0.989, 0.5139, 0.0872], ["In", 0.2496, 0.7505, 0.0834], ["Al", 0.5001, 0.0028, 0.081], ["In", 0.7356, 0.257, 0.0847], ["Al", 0.4894, 0.5127, 0.0842], ["In", 0.7419, 0.7587, 0.0835], ["As", 0.0997, 0.3824, 0.0505], ["As", 0.3949, 0.1401, 0.0374], ["As", 0.0967, 0.8634, 0.0414], ["As", 0.3828, 0.6425, 0.0348], ["As", 0.5862, 0.377, 0.0454], ["As", 0.8729, 0.1178, 0.0476], ["As", 0.6172, 0.88, 0.0349], ["As", 0.8941, 0.6492, 0.0435], ["Al", 0.9643, 0.2709, 0.0131], ["In", 0.2406, 0.0046, 0.0177], ["Al", 0.0111, 0.751, 0.982], ["In", 0.2307, 0.5005, 0.0075], ["Al", 0.4713, 0.3148, 0.9781], ["In", 0.7837, 0.9841, 0.9948], ["Al", 0.5109, 0.7673, 0.985], ["In", 0.7526, 0.4983, 0.0245], ["O", 0.4975, 0.9965, 0.6402], ["O", 0.4184, 0.7688, 0.8133], ["O", 0.1555, 0.443, 0.952], ["O", 0.1504, 0.2546, 0.6172], ["O", 0.186, 0.2374, 0.5285], ["O", 0.6845, 0.5067, 0.5998], ["O", 0.5906, 0.2246, 0.9772], ["O", 0.4533, 0.4314, 0.8476], ["Si", 0.3671, 0.0232, 0.628], ["O", 0.8986, 0.8475, 0.4401], ["O", 0.1075, 0.2477, 0.726], ["Si", 0.8215, 0.5306, 0.4576], ["Al", 0.0296, 0.1972, 0.6388], ["O", 0.2141, 0.8745, 0.7693], ["O", 0.9613, 0.3177, 0.6558], ["O", 0.0251, 0.2091, 0.9752], ["O", 0.8843, 0.6457, 0.4723], ["Si", 0.1391, 0.9688, 0.6664], ["O", 0.3181, 0.3598, 0.9843], ["Si", 0.0929, 0.901, 0.7487], ["O", 0.008, 0.6548, 0.8165], ["O", 0.7071, 0.067, 0.6198], ["Si", 0.5539, 0.5212, 0.5867], ["Si", 0.3987, 0.4748, 0.6579], ["O", 0.1772, 0.1449, 0.4633], ["O", 0.073, 0.5709, 0.894], ["O", 0.7465, 0.7445, 0.7158], ["Si", 0.0899, 0.2061, 0.4978], ["O", 0.4629, 0.9157, 0.7611], ["O", 0.5136, 0.4481, 0.961], ["Si", 0.3386, 0.3534, 0.8628], ["O", 0.6067, 0.5366, 0.826], ["Si", 0.6809, 0.2028, 0.7194], ["O", 0.2759, 0.0858, 0.7383], ["Si", 0.5316, 0.5488, 0.8649], ["O", 0.4825, 0.4868, 0.6946], ["Si", 0.1543, 0.1406, 0.7513], ["Si", 0.897, 0.939, 0.8549], ["O", 0.7904, 0.1651, 0.4774], ["O", 0.3429, 0.7895, 0.5468], ["O", 0.3523, 0.8426, 0.8827], ["O", 0.8653, 0.9237, 0.5966], ["Si", 0.0726, 0.3808, 0.7336], ["Si", 0.0984, 0.5399, 0.5462], ["O", 0.4901, 0.4428, 0.7684], ["O", 0.4418, 0.6447, 0.8731], ["O", 0.5428, 0.4522, 0.5464], ["O", 0.7977, 0.0748, 0.5491], ["O", 0.3382, 0.9786, 0.5848], ["O", 0.3075, 0.4096, 0.9031], ["Si", 0.857, 0.1539, 0.5175], ["O", 0.7664, 0.9672, 0.8669], ["O", 0.1179, 0.8869, 0.703], ["O", 0.9927, 0.1149, 0.5086], ["Si", 0.9256, 0.7424, 0.7946], ["O", 0.8898, 0.5587, 0.6175], ["Si", 0.1307, 0.3139, 0.8115], ["O", 0.2759, 0.9639, 0.6568], ["O", 0.4035, 0.5959, 0.5156], ["O", 0.1768, 0.1957, 0.7934], ["O", 0.7536, 0.2922, 0.9296], ["O", 0.2423, 0.3731, 0.832], ["O", 0.6082, 0.3036, 0.8127], ["O", 0.5486, 0.775, 0.5209], ["O", 0.9356, 0.4345, 0.9294], ["Si", 0.547, 0.4209, 0.8089], ["O", 0.5453, 0.932, 0.4651], ["O", 0.3112, 0.58, 0.6595], ["O", 0.0817, 0.0313, 0.9383], ["O", 0.1034, 0.8113, 0.9476], ["O", 0.9398, 0.4061, 0.7231], ["O", 0.808, 0.4373, 0.4914], ["O", 0.8826, 0.8041, 0.6595], ["Si", 0.7047, 0.6664, 0.7509], ["O", 0.319, 0.9714, 0.4385], ["O", 0.0709, 0.9053, 0.6319], ["O", 0.6316, 0.1019, 0.6915], ["O", 0.2352, 0.6846, 0.8462], ["O", 0.1025, 0.6629, 0.5279], ["Si", 0.95, 0.8531, 0.6231], ["O", 0.3894, 0.0418, 0.912], ["Si", 0.8239, 0.3894, 0.9507], ["Al", 0.1016, 0.6362, 0.8522], ["O", 0.5197, 0.4682, 0.4687], ["Si", 0.87, 0.354, 0.6866], ["Si", 0.4406, 0.9139, 0.9091], ["O", 0.7998, 0.2436, 0.7014], ["O", 0.9621, 0.8888, 0.8929], ["O", 0.1994, 0.4585, 0.5338], ["O", 0.355, 0.1585, 0.6287], ["Si", 0.7512, 0.7782, 0.6717], ["O", 0.6124, 0.088, 0.8301], ["O", 0.9176, 0.8767, 0.9686], ["Si", 0.5864, 0.8073, 0.4784], ["O", 0.1243, 0.6, 0.4299], ["O", 0.0202, 0.3205, 0.4843], ["O", 0.371, 0.3617, 0.5083], ["Si", 0.0177, 0.9103, 0.9342], ["O", 0.9261, 0.8238, 0.5174], ["Si", 0.9194, 0.3811, 0.5126], ["O", 0.8023, 0.2132, 0.831], ["Si", 0.6057, 0.5357, 0.9472], ["O", 0.3254, 0.3254, 0.5805], ["O", 0.871, 0.2788, 0.5377], ["O", 0.453, 0.857, 0.9511], ["Si", 0.5226, 0.8229, 0.7887], ["O", 0.0957, 0.4047, 0.7786], ["Si", 0.3567, 0.7382, 0.8529], ["O", 0.7371, 0.499, 0.9595], ["Si", 0.2601, 0.3372, 0.9407], ["Si", 0.6396, 0.9669, 0.8505], ["Al", 0.3258, 0.9585, 0.7553], ["O", 0.7131, 0.6642, 0.6488], ["O", 0.6934, 0.1602, 0.7635], ["O", 0.5869, 0.7223, 0.7659], ["O", 0.3229, 0.3597, 0.6555], ["Al", 0.1773, 0.5622, 0.6764], ["O", 0.3917, 0.2463, 0.9389], ["O", 0.9782, 0.4802, 0.5359], ["O", 0.9871, 0.7423, 0.5945], ["O", 0.5773, 0.1733, 0.9049], ["O", 0.9604, 0.186, 0.9022], ["O", 0.6022, 0.3173, 0.7199], ["O", 0.5588, 0.9284, 0.886], ["O", 0.8562, 0.3613, 0.9957], ["Al", 0.9347, 0.187, 0.8525], ["O", 0.4776, 0.4715, 0.6205], ["O", 0.9624, 0.0461, 0.8389], ["O", 0.7779, 0.4475, 0.6689], ["O", 0.1531, 0.4655, 0.7102], ["O", 0.029, 0.2934, 0.8396], ["O", 0.5076, 0.6504, 0.5791], ["Si", 0.2696, 0.343, 0.5395], ["Si", 0.4402, 0.1668, 0.9046], ["Si", 0.0464, 0.5174, 0.9349], ["O", 0.9944, 0.8115, 0.7611], ["Si", 0.6669, 0.1864, 0.9412], ["O", 0.5897, 0.6607, 0.9643], ["O", 0.9266, 0.1338, 0.6092], ["Si", 0.4473, 0.7035, 0.5414], ["O", 0.8138, 0.6724, 0.7793], ["O", 0.5371, 0.7141, 0.4485], ["Si", 0.0568, 0.1687, 0.9329], ["O", 0.6683, 0.5368, 0.7376], ["O", 0.7259, 0.7995, 0.4763], ["O", 0.1423, 0.8855, 0.556], ["O", 0.7085, 0.5763, 0.4356], ["O", 0.737, 0.0723, 0.9481], ["O", 0.6752, 0.8897, 0.6642], ["O", 0.618, 0.8739, 0.8171], ["Si", 0.2243, 0.0028, 0.4703], ["Si", 0.8635, 0.781, 0.4806], ["O", 0.0629, 0.0359, 0.7547], ["O", 0.107, 0.9395, 0.4614], ["O", 0.0879, 0.0929, 0.6692], ["O", 0.884, 0.8361, 0.8249], ["O", 0.2809, 0.9871, 0.5116], ["Al", 0.0422, 0.7855, 0.5455], ["Si", 0.2744, 0.9094, 0.5514], ["Si", 0.0109, 0.6177, 0.6179], ["Si", 0.8249, 0.0571, 0.5951], ["Si", 0.5653, 0.4468, 0.7283], ["Si", 0.7649, 0.5421, 0.6354], ["O", 0.1789, 0.2341, 0.9255], ["O", 0.1018, 0.549, 0.5926], ["O", 0.0669, 0.639, 0.6585], ["O", 0.0224, 0.608, 0.9689], ["Si", 0.6872, 0.1879, 0.8096], ["O", 0.3881, 0.2257, 0.8658], ["Si", 0.4597, 0.469, 0.5097], ["O", 0.6119, 0.5307, 0.9006], ["Si", 0.2826, 0.2725, 0.6217], ["Si", 0.628, 0.0169, 0.6543], ["O", 0.9025, 0.4576, 0.4293]]}, "structure_after_r2scan": {"lattice_angstrom": [[11.771, 0.0, 0.0], [0.0, 11.771, 0.0], [0.0, 0.0, 34.944]], "sites_fractional": [["Al", 0.0018, 0.9424, 0.4263], ["In", 0.241, 0.2402, 0.4139], ["Al", 0.0157, 0.5286, 0.4107], ["In", 0.231, 0.7124, 0.4101], ["Al", 0.4562, 0.9811, 0.4278], ["In", 0.7715, 0.2435, 0.4272], ["Al", 0.5493, 0.5852, 0.4402], ["In", 0.7534, 0.7582, 0.4065], ["As", 0.1119, 0.3731, 0.3759], ["As", 0.4041, 0.1342, 0.3808], ["As", 0.1223, 0.8708, 0.3748], ["As", 0.4087, 0.6169, 0.3821], ["As", 0.6208, 0.3697, 0.3874], ["As", 0.9053, 0.1106, 0.3862], ["As", 0.5979, 0.8859, 0.378], ["As", 0.8911, 0.6365, 0.3672], ["Al", 0.9958, 0.2411, 0.337], ["In", 0.2588, 0.0086, 0.3373], ["Al", 0.008, 0.759, 0.3316], ["In", 0.2596, 0.5019, 0.3377], ["Al", 0.5171, 0.2607, 0.3378], ["In", 0.7537, 0.0062, 0.3391], ["Al", 0.5, 0.7495, 0.3362], ["In", 0.7442, 0.4897, 0.3385], ["As", 0.1142, 0.125, 0.2947], ["As", 0.3858, 0.375, 0.2947], ["As", 0.1142, 0.625, 0.2947], ["As", 0.3858, 0.875, 0.2947], ["As", 0.6142, 0.125, 0.2947], ["As", 0.8858, 0.375, 0.2947], ["As", 0.6142, 0.625, 0.2947], ["As", 0.8858, 0.875, 0.2947], ["Al", 0.0, 0.0, 0.2526], ["In", 0.25, 0.25, 0.2526], ["Al", 0.0, 0.5, 0.2526], ["In", 0.25, 0.75, 0.2526], ["Al", 0.5, 0.0, 0.2526], ["In", 0.75, 0.25, 0.2526], ["Al", 0.5, 0.5, 0.2526], ["In", 0.75, 0.75, 0.2526], ["As", 0.1142, 0.375, 0.2105], ["As", 0.3858, 0.125, 0.2105], ["As", 0.1142, 0.875, 0.2105], ["As", 0.3858, 0.625, 0.2105], ["As", 0.6142, 0.375, 0.2105], ["As", 0.8858, 0.125, 0.2105], ["As", 0.6142, 0.875, 0.2105], ["As", 0.8858, 0.625, 0.2105], ["Al", 0.0, 0.25, 0.1684], ["In", 0.25, 0.0, 0.1684], ["Al", 0.0, 0.75, 0.1684], ["In", 0.25, 0.5, 0.1684], ["Al", 0.5, 0.25, 0.1684], ["In", 0.75, 0.0, 0.1684], ["Al", 0.5, 0.75, 0.1684], ["In", 0.75, 0.5, 0.1684], ["As", 0.1142, 0.125, 0.1263], ["As", 0.3858, 0.375, 0.1263], ["As", 0.1142, 0.625, 0.1263], ["As", 0.3858, 0.875, 0.1263], ["As", 0.6142, 0.125, 0.1263], ["As", 0.8858, 0.375, 0.1263], ["As", 0.6142, 0.625, 0.1263], ["As", 0.8858, 0.875, 0.1263], ["Al", 0.999, 0.9972, 0.0858], ["In", 0.2543, 0.2457, 0.0839], ["Al", 0.9923, 0.5111, 0.087], ["In", 0.2493, 0.7553, 0.0821], ["Al", 0.4939, 0.0038, 0.0795], ["In", 0.7382, 0.2547, 0.0853], ["Al", 0.4918, 0.5104, 0.0835], ["In", 0.7429, 0.758, 0.0833], ["As", 0.1026, 0.3789, 0.0505], ["As", 0.3839, 0.1355, 0.0346], ["As", 0.0978, 0.8669, 0.041], ["As", 0.3839, 0.6404, 0.0348], ["As", 0.5903, 0.372, 0.0451], ["As", 0.8722, 0.1142, 0.048], ["As", 0.6157, 0.8772, 0.0352], ["As", 0.8957, 0.6454, 0.0432], ["Al", 0.9749, 0.2586, 0.0137], ["In", 0.2009, 0.0334, 0.0063], ["Al", 0.01, 0.7371, 0.9851], ["In", 0.233, 0.4969, 0.0071], ["Al", 0.477, 0.3052, 0.9798], ["In", 0.7842, 0.9771, 0.9958], ["Al", 0.5163, 0.757, 0.986], ["In", 0.7588, 0.4904, 0.0232], ["O", 0.493, 0.0048, 0.6429], ["O", 0.4222, 0.771, 0.8152], ["O", 0.1595, 0.434, 0.951], ["O", 0.1479, 0.2478, 0.6185], ["O", 0.1793, 0.2496, 0.5294], ["O", 0.6702, 0.5067, 0.6053], ["O", 0.597, 0.2148, 0.9779], ["O", 0.4638, 0.4217, 0.8491], ["Si", 0.3645, 0.036, 0.6293], ["O", 0.8922, 0.8529, 0.4418], ["O", 0.1013, 0.2484, 0.7312], ["Si", 0.8124, 0.539, 0.4587], ["Al", 0.0259, 0.2027, 0.6419], ["O", 0.2108, 0.8738, 0.772], ["O", 0.9712, 0.33, 0.6598], ["O", 0.0613, 0.178, 0.984], ["O", 0.8716, 0.6545, 0.4747], ["Si", 0.1359, 0.9766, 0.6687], ["O", 0.3242, 0.3581, 0.9843], ["Si", 0.0909, 0.8993, 0.7502], ["O", 0.0103, 0.6454, 0.8151], ["O", 0.7033, 0.0691, 0.6226], ["Si", 0.5432, 0.5319, 0.5902], ["Si", 0.3875, 0.4815, 0.662], ["O", 0.17, 0.1502, 0.4655], ["O", 0.0779, 0.5661, 0.8934], ["O", 0.7466, 0.7483, 0.718], ["Si", 0.0832, 0.2136, 0.4992], ["O", 0.4586, 0.9151, 0.7617], ["O", 0.5227, 0.435, 0.9603], ["Si", 0.3474, 0.3444, 0.8628], ["O", 0.6119, 0.5356, 0.8272], ["Si", 0.689, 0.2027, 0.7206], ["O", 0.2692, 0.0852, 0.7414], ["Si", 0.5353, 0.545, 0.8657], ["O", 0.48, 0.4792, 0.6966], ["Si", 0.1469, 0.138, 0.7547], ["Si", 0.9047, 0.9315, 0.8579], ["O", 0.7873, 0.167, 0.4796], ["O", 0.3345, 0.7972, 0.5509], ["O", 0.3545, 0.8352, 0.8845], ["O", 0.8671, 0.9322, 0.5991], ["Si", 0.0617, 0.3789, 0.7405], ["Si", 0.0889, 0.5497, 0.5452], ["O", 0.4954, 0.4359, 0.7705], ["O", 0.4401, 0.636, 0.8727], ["O", 0.5329, 0.4611, 0.5503], ["O", 0.7939, 0.0833, 0.5524], ["O", 0.332, 0.9894, 0.5867], ["O", 0.3139, 0.4007, 0.9029], ["Si", 0.8524, 0.1605, 0.5201], ["O", 0.7718, 0.9549, 0.8677], ["O", 0.1223, 0.891, 0.7049], ["O", 0.9886, 0.1226, 0.5124], ["Si", 0.9282, 0.7372, 0.795], ["O", 0.8804, 0.5632, 0.6161], ["Si", 0.1319, 0.3052, 0.8172], ["O", 0.2718, 0.9817, 0.6586], ["O", 0.3999, 0.6078, 0.5182], ["O", 0.1678, 0.186, 0.7978], ["O", 0.7566, 0.2839, 0.9284], ["O", 0.2527, 0.3642, 0.8314], ["O", 0.6286, 0.3055, 0.8145], ["O", 0.5375, 0.7944, 0.5229], ["O", 0.9412, 0.4246, 0.9268], ["Si", 0.5582, 0.4171, 0.8102], ["O", 0.5403, 0.947, 0.4659], ["O", 0.3, 0.5842, 0.6697], ["O", 0.0984, 0.0144, 0.942], ["O", 0.1061, 0.7957, 0.951], ["O", 0.9294, 0.4016, 0.7288], ["O", 0.7966, 0.443, 0.4917], ["O", 0.8792, 0.8108, 0.6618], ["Si", 0.7035, 0.6671, 0.752], ["O", 0.3127, 0.9803, 0.4408], ["O", 0.0697, 0.9089, 0.6349], ["O", 0.6326, 0.1006, 0.695], ["O", 0.236, 0.6822, 0.8458], ["O", 0.0933, 0.6745, 0.5286], ["Si", 0.9485, 0.8581, 0.6256], ["O", 0.3953, 0.033, 0.9145], ["Si", 0.8314, 0.3787, 0.949], ["Al", 0.1043, 0.6284, 0.8509], ["O", 0.5196, 0.4809, 0.4723], ["Si", 0.8714, 0.3581, 0.6887], ["Si", 0.4479, 0.9058, 0.909], ["O", 0.8027, 0.2419, 0.6987], ["O", 0.9671, 0.8798, 0.8962], ["O", 0.1908, 0.4703, 0.5321], ["O", 0.36, 0.1724, 0.6284], ["Si", 0.7484, 0.7822, 0.6739], ["O", 0.6295, 0.0889, 0.8308], ["O", 0.9218, 0.8694, 0.971], ["Si", 0.5786, 0.8226, 0.4803], ["O", 0.1222, 0.601, 0.4321], ["O", 0.0104, 0.3249, 0.4846], ["O", 0.366, 0.3738, 0.5099], ["Si", 0.0234, 0.8957, 0.9373], ["O", 0.9171, 0.833, 0.5197], ["Si", 0.91, 0.388, 0.5123], ["O", 0.8196, 0.2112, 0.8343], ["Si", 0.6128, 0.5265, 0.9481], ["O", 0.3124, 0.342, 0.5818], ["O", 0.8637, 0.2878, 0.5389], ["O", 0.4695, 0.8447, 0.9497], ["Si", 0.5226, 0.8235, 0.7887], ["O", 0.0792, 0.3937, 0.7864], ["Si", 0.3579, 0.7339, 0.8535], ["O", 0.7456, 0.488, 0.959], ["Si", 0.2679, 0.3312, 0.941], ["Si", 0.647, 0.964, 0.8496], ["Al", 0.3212, 0.9574, 0.7568], ["O", 0.7112, 0.6677, 0.6514], ["O", 0.714, 0.1643, 0.7648], ["O", 0.5838, 0.7202, 0.7665], ["O", 0.3091, 0.3682, 0.6571], ["Al", 0.1637, 0.5592, 0.6828], ["O", 0.3973, 0.2389, 0.9401], ["O", 0.9691, 0.4902, 0.5341], ["O", 0.9841, 0.7472, 0.5972], ["O", 0.5816, 0.164, 0.9057], ["O", 0.9651, 0.1736, 0.9114], ["O", 0.6103, 0.3167, 0.7221], ["O", 0.5607, 0.9254, 0.8835], ["O", 0.8699, 0.3455, 0.9928], ["Al", 0.9446, 0.1814, 0.8601], ["O", 0.4571, 0.4929, 0.6229], ["O", 0.9719, 0.042, 0.8457], ["O", 0.7817, 0.4534, 0.6713], ["O", 0.14, 0.4713, 0.7195], ["O", 0.0474, 0.2846, 0.8515], ["O", 0.5083, 0.6637, 0.5807], ["Si", 0.2616, 0.3562, 0.5399], ["Si", 0.4448, 0.158, 0.9059], ["Si", 0.0505, 0.509, 0.9338], ["O", 0.9936, 0.8064, 0.7608], ["Si", 0.6717, 0.1781, 0.9415], ["O", 0.5994, 0.6468, 0.9692], ["O", 0.9181, 0.1451, 0.6134], ["Si", 0.4425, 0.7163, 0.5439], ["O", 0.8111, 0.673, 0.7813], ["O", 0.5278, 0.7273, 0.4516], ["Si", 0.072, 0.1536, 0.9376], ["O", 0.6675, 0.5376, 0.7385], ["O", 0.7176, 0.8119, 0.4791], ["O", 0.1344, 0.8946, 0.5591], ["O", 0.7001, 0.5862, 0.436], ["O", 0.7441, 0.0652, 0.9483], ["O", 0.6687, 0.891, 0.6665], ["O", 0.6229, 0.8766, 0.8147], ["Si", 0.2167, 0.0094, 0.4723], ["Si", 0.8543, 0.7905, 0.4828], ["O", 0.0558, 0.0325, 0.7573], ["O", 0.1003, 0.9449, 0.4629], ["O", 0.0767, 0.0966, 0.6733], ["O", 0.8996, 0.831, 0.827], ["O", 0.2724, 0.9927, 0.5137], ["Al", 0.0343, 0.7955, 0.5475], ["Si", 0.2668, 0.9179, 0.554], ["Si", 0.0038, 0.618, 0.6185], ["Si", 0.8215, 0.064, 0.5981], ["Si", 0.5669, 0.4443, 0.7297], ["Si", 0.7604, 0.5453, 0.6375], ["O", 0.1877, 0.2234, 0.9278], ["O", 0.0929, 0.5527, 0.5918], ["O", 0.0557, 0.6284, 0.6603], ["O", 0.0228, 0.5951, 0.9689], ["Si", 0.706, 0.1889, 0.8111], ["O", 0.3931, 0.2154, 0.8669], ["Si", 0.4551, 0.4802, 0.5125], ["O", 0.6155, 0.5331, 0.9017], ["Si", 0.2772, 0.2805, 0.6223], ["Si", 0.6242, 0.0192, 0.6569], ["O", 0.8965, 0.4681, 0.4311]]}, "definitions": "The barrier for holes is the channel's valence edge less the insulator's, and that for electrons is the insulator's conduction edge less the channel's. By our own rule, the glass's valence edge passes over one filled level for every 20 anions, which in oxides usually puts it 0.2 to 0.7 eV under the highest, and with nitrogen can put it further. Its conduction edge passes over up to as many empty levels that are spread over fewer than ten atoms.", "run_times": ["r²SCAN and HSE06 on the channel's crystal in our DFT code (8 atoms): 322 s on 16 vCPUs (Intel Xeon).", "melt, quench and vibrations of the glass with PET-MAD, 6 runs (118 atoms): 2,426 to 2,746 s each on 4 vCPUs (AMD EPYC).", "r²SCAN relaxation of the glass in our DFT code, 6 runs (118 atoms): 82 to 181 s each on 16 vCPUs (AMD EPYC, Intel Xeon).", "levels of the glass in our DFT code, once with HSE06 and twice with dielectric-dependent PBE0, 6 runs (118 atoms): 219 to 574 s each on 16 vCPUs (AMD EPYC, Intel Xeon).", "melt and quench of the insulator on the channel with PET-MAD, 10 runs (262 atoms): 697 to 2,441 s each on 16 vCPUs (AMD EPYC, Intel Xeon).", "r²SCAN relaxation of the stack in our DFT code, 10 runs (262 atoms): 252 to 431 s each on 16 vCPUs (AMD EPYC, Intel Xeon)."]}